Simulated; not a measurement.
{"formula": "Tl3AtBr2", "space_group": "Immm", "property": "refractive index and optical absorption", "method": {"name": "r²SCAN with spin–orbit coupling, by independent particles, with the shift that would give HSE06's gap without the coupling, and without excitons, local fields or phonons", "program": "dft", "known_error": "In our tests it missed 15 measured gaps of compounds of Tl, Pb or Bi by 0.4 eV on average, mostly too low, and eight refractive indices were 4% too high."}, "notes": ["Each transition is smeared by 0.1 eV, which limits how well an onset is placed.", "In our tests on five halides of Tl or Pb, HSE06's gap with the coupling was 0.4 to 1.0 eV narrower than the measured one.", "The remaining notes are on the crystal's structure and ground state.", "Nearly all the compounds of At from which the hull is built are copies of like elements' compounds, so a missing competing phase is likelier than usual.", "Spin–orbit coupling, left out unless a result names it, is strong in At. In our r²SCAN tests it raised four astatides' formation energies by 0.2 eV per At atom, lowered KAtF₄'s by as much, and narrowed the astatides' gaps by up to 0.9 eV.", "Without spin–orbit coupling, the gap in r²SCAN+rVV10 of a halide of Tl or Pb is typically about 10% too narrow.", "With spin–orbit coupling a gap in r²SCAN+rVV10 is usually too narrow, so it needn't be nearer the real one than the gap without."], "caution": "Some of these results are doubtful; see the notes after them.", "values": {"refractive_index_at_long_wavelengths": 2.49, "electronic_permittivity": 6.22, "refractive_index_at_589_nm": 2.92, "refractive_index_at_589_nm_by_polarisation": {"along a": 2.89, "along b": 3.01, "along c": 2.86}, "birefringence_at_long_wavelengths": 0.043, "birefringence_at_589_nm": 0.146, "abbe_number": null, "onset_of_direct_absorption_at_1_per_μm_eV": 1.85, "onset_above_band_gap_eV": 0.05, "onset_of_direct_absorption_at_10_per_μm_eV": 2.51, "direct_absorption_at_589_nm_per_μm": 3.7, "efficiency_of_an_ideal_solar_cell_0.5_μm_thick_by_direct_absorption_percent": 25.0}, "structure": {"cell": {"a": 4.795, "b": 6.797, "c": 14.227}, "sites": [["Tl", "2a", 0, 0, 0], ["Tl", "4i", 0, 0, 0.3183], ["At", "2d", 0.5, 0, 0.5], ["Br", "4j", 0.5, 0, 0.1618]], "relaxed_in": "r²SCAN+rVV10", "starting_structure": "a guess, made by putting other elements into another crystal's structure, with its cell estimated from like compounds, by learned potentials and a fit to DFT's volumes"}, "ground_state": {"method": "r²SCAN+rVV10", "program": "dft", "energy_above_hull_meV_per_atom": 40, "magnetic_order": "none"}, "notes_on_the_results": {"notes": ["Every transition is moved up by 0.28 eV, which without the coupling would make the least direct gap 2.26 eV, as in HSE06. The coupling narrows r²SCAN's least direct gap by 0.45 eV, to 1.53 eV, which the shift makes 1.81 eV. It narrows r²SCAN's band gap by 0.46 eV, and the same change turns the 2.25 eV in HSE06 into 1.79 eV.", "The polarisations' onsets lie close together: their spread, from where one reaches 1 per μm to where all do, is 0.04 eV.", "Up to 9 eV, the mean ε₂, smoothed by 0.1 eV, has peaks of 8.0 at 4.7 eV and 3.8 at 8.3 eV.", "Light of 589 nm lies above the direct gap, so the index there is the real part of a complex one, which we haven't tested and which can change fast with the wavelength. The mean index rises by 0.2457 from 656 to 486 nm, for an Abbe number of 7.8, which doesn't count, since the crystal absorbs at or near those wavelengths.", "Sunlight (AM1.5G) offers 19.8 mA/cm² above the band gap of 1.79 eV, of which a film 500 nm thick on a mirror, with no reflection at its front, absorbs 18.2. With only the radiative loss of a perfect absorber with that gap, a film's efficiency would be 25.0%.", "Without the coupling, by the same functional and shift, absorption would reach 1 per μm at 2.40 eV, which is 0.15 eV above its band gap of 2.25 eV; the spread between polarisations would be 0.23 eV; the index at 589 nm would be 2.57; a film's efficiency would be 13.6%."]}, "run_times": {"this_property": ["r²SCAN single point, 2 runs (6 atoms): 7 s (48 k-points) and 11 s (160 k-points) on 4 vCPUs (Intel Xeon).", "r²SCAN single point with band energies, 2 runs (6 atoms, 48 k-points): 15 s (bands at 62 k-points) and 20 s (bands at 63 k-points) on 4 vCPUs (Intel Xeon).", "HSE06 single point with band energies (6 atoms, 48 k-points, bands at 5 k-points): 28 s on 16 vCPUs (AMD EPYC).", "r²SCAN+SOC single point with band energies (6 atoms, 48 k-points, with a search for the band edges over many further k-points): 82 s on 16 vCPUs (Intel Xeon).", "r²SCAN+SOC single point with independent-particle optics (6 atoms, 72 k-points, 4,608-point k-mesh for the optics, 80 empty bands): 23 min on 32 vCPUs (Intel Xeon).", "r²SCAN single point with independent-particle optics (6 atoms, 72 k-points, 4,608-point k-mesh for the optics, 40 empty bands): 86 s on 16 vCPUs (AMD EPYC).", "r²SCAN single point with independent-particle optics (6 atoms, 64 k-points, 40 empty bands, k·p interpolation between the k-points): 2.5 min on 4 vCPUs (Intel Xeon).", "Together these used 13 vCPU-hours."]}}